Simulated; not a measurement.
{"material": "amorphous SiO₂/largely crystalline HfO₂ with an oxide layer of 50% Li and 50% Sc", "family": "dipole layers between amorphous silica and largely crystalline hafnia", "design": {"dopant": "Sc", "codopant": "Li", "share": 50}, "added_cations_1e14_per_cm2": {"Li": 3.63, "Sc": 3.63}, "method": "Learned potentials made this structure. NEP89 quenched the two films, and PET-MAD relaxed them, and then, with every mass set to 25 u, melted the middle of the stack at 5000 K, held it at 3200 K for 4.5 ps, cooled it to 1400 K in 9 ps and then to 100 K, and relaxed it. r²SCAN at 500 eV (PAW, Γ point, dipole correction) then relaxed it for up to 12 steps, towards 0.12 eV/Å. Atoms tagged 0 stayed where the potentials put them, and those tagged 2 moved as one body. The undoped stacks' and crystalline oxides' values were calculated beforehand in the DFT code, with the same PAW files. A threshold shift is the vacuum step of a blank, which is the same stack with a layer of HfO₂, less this stack's.", "check_against_measurements": "This method missed its check: for six elements, differences between mean shifts were 0.32 V off, where 0.25 was allowed and predicting no change gives 0.44. That supports a large change's direction, and not its size. The other quantities are unchecked. No measured shift was compared for Li. Measured with Sc alone, in other stacks: −0.05 V for a whole film of its oxide, with fixed charge taken out (Adachi et al., ECS Transactions 11(4), 157, 2007).", "limits": "There is no silicon channel, gate metal or fixed charge, and the layer was put at the interface by hand. The potentials have no explicit long-range electrostatics. PET-MAD's energies favour large dipoles more than r²SCAN's do, so it probably exaggerates differences between layers. The slab's free faces can set its gap. The melt's height is fixed by an assumed volume for each oxide, which the added thickness mostly repeats.", "note": "This is one small glass. Its step scatters from glass to glass by 0.6 to 1.2 V, depending on the layer, so only the mean of many is a prediction. A state's shares are as the DFT code divides it among the atoms, and another division would give other shares.", "zero_of_the_shifts": "The blank only adds HfO₂ to HfO₂, which should shift nothing, yet its vacuum step lies 0.26 ± 0.05 V from that of the stack with no layer, for an unknown cause. So the zero of these shifts is unsure by about that much, and those from the blank were mostly more negative than the measured ones.", "threshold_shift_of_all_cells_V": {"mean": -0.654, "standard_error": 0.082, "cells": 128, "mean_from_the_stack_with_no_layer": -0.389}, "r2SCAN": {"vacuum_step_hafnia_less_silica_eV": -1.756, "slab_gap_eV": 3.948, "highest_filled_state_shares": {"Si": 0.04, "O": 0.95, "Hf": 0.0, "Sc": 0.02, "Li": 0.0}, "lowest_empty_state_shares": {"Si": 0.0, "O": 0.39, "Hf": 0.61, "Sc": 0.0, "Li": 0.0}, "threshold_shift_V": 1.134, "largest_force_left_eV_per_angstrom": 0.118, "dopants": {"Li": {"effective_coordination_number": 2.9, "oxygen_bond_angstrom": 1.959, "share_of_its_oxygens_on_Si": 0.67, "share_of_its_oxygens_on_Hf": 0.5}, "Sc": {"effective_coordination_number": 4.37, "oxygen_bond_angstrom": 2.025, "share_of_its_oxygens_on_Si": 0.59, "share_of_its_oxygens_on_Hf": 0.47}}, "Si_O_Si_bridges": 37, "oxygens_on_one_Si": 22, "O_O_bonds": 0}, "structure_from_the_learned_potentials": {"cell_angstrom": [10.5, 10.5, 28.0], "elements": "Si O O Si Si O O O O Si O O O Si O Si O Si O O O O Si O Si Si Si Si O O Si O O O Si Si Si Si O O O O Si O O O Si O O O O O O O O Si O O O O O O O O O Si O Si O Si O Si O O O Hf O O Hf O Hf Hf Hf O O Hf Hf O Hf O O O Hf O Hf O O O O O Hf Hf O O Hf O Hf O O O O O O Hf Hf O O Hf O O O O O Hf O Hf O O O Hf O Hf O O O Hf Hf O O Hf O O O O O O Sc Li Li O O Sc Li O O Sc O Li O Sc", "tags": "0111101011101010110111000111001100110100100001010011111111011110001000012122112121212112222112111121222122111121111221221211222222122112121121211111111111111111", "positions_angstrom": [[6.169, 8.598, 8.43], [9.364, 2.965, 12.137], [10.286, 3.201, 9.496], [8.548, 1.763, 11.503], [0.827, 2.333, 15.999], [3.147, 6.063, 6.67], [3.458, 6.027, 10.888], [7.966, 6.501, 5.927], [5.419, 8.222, 9.778], [7.848, 6.044, 14.821], [0.604, 3.422, 17.31], [3.481, 0.656, 8.09], [5.301, 3.756, 14.99], [1.668, 5.991, 7.361], [6.34, 6.271, 15.384], [1.436, 3.488, 6.061], [8.681, 0.429, 12.511], [1.606, 0.007, 13.25], [7.749, 8.847, 8.621], [1.222, 6.395, 14.62], [5.063, 1.001, 10.185], [9.965, 8.241, 12.926], [9.06, 3.06, 6.407], [9.16, 4.525, 7.051], [2.323, 1.757, 8.278], [1.251, 3.307, 10.246], [2.602, 5.552, 14.542], [1.938, 6.24, 10.402], [2.502, 4.258, 5.048], [5.231, 5.897, 5.27], [8.697, 7.759, 9.422], [0.131, 3.263, 14.935], [0.892, 1.212, 8.799], [1.892, 6.64, 8.84], [7.179, 6.896, 11.986], [9.297, 0.692, 14.029], [6.396, 6.218, 6.414], [0.256, 8.568, 11.559], [6.425, 4.864, 7.352], [9.197, 1.808, 7.44], [2.519, 4.036, 13.973], [5.918, 7.503, 7.27], [6.14, 3.351, 6.774], [2.119, 2.193, 6.725], [5.834, 2.175, 7.844], [2.584, 2.989, 9.303], [3.899, 4.96, 5.698], [6.832, 8.424, 12.307], [10.445, 3.09, 5.467], [4.702, 3.563, 6.025], [1.318, 7.373, 11.331], [3.984, 8.302, 12.259], [1.176, 4.862, 10.766], [1.455, 2.457, 11.579], [3.704, 6.308, 13.621], [5.596, 1.708, 11.639], [4.746, 2.778, 12.48], [8.933, 1.071, 10.056], [7.493, 2.953, 5.892], [5.721, 6.099, 11.983], [7.962, 6.824, 10.562], [9.847, 8.6, 10.206], [0.393, 1.035, 13.774], [9.209, 6.753, 8.258], [0.376, 6.528, 6.44], [5.028, 0.92, 8.509], [7.042, 2.34, 11.296], [9.854, 1.72, 8.923], [5.696, 10.062, 8.009], [9.309, 6.097, 6.81], [1.32, 4.409, 7.421], [4.212, 6.713, 12.122], [7.321, 10.214, 21.134], [0.065, 1.11, 16.798], [2.067, 2.479, 22.9], [5.571, 3.85, 21.424], [8.896, 7.104, 15.418], [8.341, 1.834, 14.564], [3.823, 6.434, 22.527], [2.006, 8.946, 19.261], [2.071, 3.849, 21.427], [3.845, 2.276, 14.371], [9.07, 9.1, 21.427], [7.269, 9.052, 17.229], [5.574, 5.288, 22.95], [7.156, 2.316, 18.801], [0.48, 7.71, 18.716], [7.319, 7.688, 20.943], [0.323, 6.435, 22.527], [0.318, 7.687, 20.942], [9.071, 7.73, 22.9], [5.577, 8.906, 19.36], [0.035, 8.063, 14.837], [5.572, 0.039, 22.95], [2.092, 4.9, 17.715], [5.365, 1.126, 18.549], [8.042, 6.062, 18.206], [9.035, 3.474, 19.039], [2.068, 7.729, 22.902], [1.665, 9.28, 14.33], [2.07, 9.099, 21.428], [7.322, 6.435, 22.526], [3.816, 7.687, 20.944], [6.898, 3.712, 17.279], [0.321, 1.186, 22.525], [0.321, 10.213, 21.136], [0.33, 2.016, 18.877], [9.209, 9.912, 15.044], [2.142, 1.197, 18.68], [0.2, 5.919, 17.685], [0.317, 2.437, 20.94], [3.848, 3.791, 17.504], [3.248, 5.652, 16.061], [9.076, 4.718, 17.336], [7.16, 7.713, 18.734], [9.071, 0.038, 22.95], [3.814, 2.437, 20.941], [5.336, 5.078, 16.644], [0.322, 4.964, 21.137], [2.072, 0.038, 22.951], [2.049, 3.707, 19.364], [5.568, 2.48, 22.896], [5.308, 6.625, 18.068], [3.865, 8.006, 18.709], [2.074, 5.287, 22.952], [3.821, 1.186, 22.525], [9.068, 2.48, 22.896], [3.821, 4.964, 21.137], [5.568, 7.73, 22.898], [9.071, 3.851, 21.424], [5.588, 3.488, 19.43], [7.322, 1.187, 22.523], [3.82, 10.213, 21.137], [9.212, 0.823, 18.977], [2.382, 6.556, 18.701], [5.57, 9.101, 21.426], [3.812, 2.361, 18.898], [7.316, 2.439, 20.94], [7.498, 1.136, 17.082], [9.04, 10.141, 17.306], [9.072, 5.289, 22.95], [9.096, 8.626, 19.122], [7.322, 4.966, 21.134], [3.922, 9.25, 17.168], [5.804, 0.39, 12.534], [2.997, 0.783, 13.307], [6.868, 2.482, 15.575], [5.631, 4.387, 13.059], [7.236, 9.903, 13.225], [2.382, 1.976, 15.801], [7.914, 6.057, 13.183], [5.613, 10.366, 17.026], [3.363, 8.472, 14.069], [1.133, 9.927, 11.795], [0.19, 8.753, 16.996], [0.54, 3.394, 13.02], [8.35, 4.611, 15.434], [2.194, 10.239, 17.385], [5.231, 1.151, 15.46], [5.299, 9.374, 11.339]]}, "structure_after_r2SCAN": {"cell_angstrom": [10.5, 10.5, 28.0], "elements": "Si O O Si Si O O O O Si O O O Si O Si O Si O O O O Si O Si Si Si Si O O Si O O O Si Si Si Si O O O O Si O O O Si O O O O O O O O Si O O O O O O O O O Si O Si O Si O Si O O O Hf O O Hf O Hf Hf Hf O O Hf Hf O Hf O O O Hf O Hf O O O O O Hf Hf O O Hf O Hf O O O O O O Hf Hf O O Hf O O O O O Hf O Hf O O O Hf O Hf O O O Hf Hf O O Hf O O O O O O Sc Li Li O O Sc Li O O Sc O Li O Sc", "tags": "0111101011101010110111000111001100110100100001010011111111011110001000012122112121212112222112111121222122111121111221221211222222122112121121211111111111111111", "positions_angstrom": [[6.169, 8.598, 8.43], [9.308, 2.99, 12.073], [10.284, 3.208, 9.468], [8.488, 1.785, 11.459], [0.711, 2.43, 15.924], [3.147, 6.063, 6.67], [3.43, 6.04, 10.874], [7.966, 6.501, 5.927], [5.419, 8.223, 9.778], [7.768, 6.101, 14.774], [0.501, 3.529, 17.223], [3.481, 0.656, 8.09], [5.204, 3.853, 14.918], [1.668, 5.991, 7.361], [6.259, 6.36, 15.316], [1.436, 3.488, 6.061], [8.611, 0.458, 12.466], [1.53, 0.071, 13.213], [7.749, 8.847, 8.621], [1.134, 6.46, 14.567], [5.036, 1.005, 10.178], [9.9, 8.267, 12.885], [9.06, 3.06, 6.407], [9.16, 4.525, 7.051], [2.323, 1.757, 8.278], [1.242, 3.316, 10.223], [2.52, 5.63, 14.476], [1.909, 6.252, 10.399], [2.502, 4.258, 5.048], [5.231, 5.897, 5.27], [8.691, 7.76, 9.408], [0.017, 3.348, 14.85], [0.892, 1.212, 8.799], [1.892, 6.64, 8.84], [7.147, 6.942, 11.954], [9.218, 0.748, 13.974], [6.396, 6.218, 6.414], [0.223, 8.587, 11.535], [6.425, 4.864, 7.352], [9.197, 1.808, 7.44], [2.438, 4.112, 13.918], [5.918, 7.503, 7.27], [6.14, 3.351, 6.774], [2.119, 2.193, 6.725], [5.834, 2.175, 7.844], [2.58, 3.001, 9.292], [3.899, 4.96, 5.698], [6.807, 8.471, 12.279], [10.445, 3.09, 5.467], [4.702, 3.563, 6.025], [1.294, 7.388, 11.333], [3.949, 8.363, 12.195], [1.145, 4.874, 10.747], [1.42, 2.477, 11.565], [3.626, 6.386, 13.566], [5.548, 1.744, 11.627], [4.684, 2.824, 12.434], [8.9, 1.084, 10.03], [7.493, 2.953, 5.892], [5.684, 6.155, 11.971], [7.941, 6.838, 10.542], [9.843, 8.606, 10.172], [0.313, 1.088, 13.733], [9.209, 6.753, 8.258], [0.376, 6.528, 6.44], [5.028, 0.92, 8.509], [6.986, 2.367, 11.252], [9.854, 1.72, 8.923], [5.696, 10.062, 8.009], [9.309, 6.097, 6.81], [1.32, 4.409, 7.421], [4.177, 6.773, 12.079], [7.199, 10.346, 21.044], [-0.068, 1.223, 16.731], [1.945, 2.61, 22.81], [5.449, 3.982, 21.335], [8.835, 7.128, 15.409], [8.247, 1.876, 14.501], [3.701, 6.565, 22.438], [1.892, 9.066, 19.182], [1.948, 3.98, 21.337], [3.746, 2.35, 14.322], [8.948, 9.232, 21.337], [7.161, 9.149, 17.136], [5.451, 5.42, 22.861], [7.018, 2.431, 18.718], [0.374, 7.821, 18.644], [7.197, 7.82, 20.853], [0.201, 6.567, 22.438], [0.196, 7.819, 20.853], [8.948, 7.861, 22.811], [5.462, 9.034, 19.268], [-0.056, 8.133, 14.799], [5.45, 0.17, 22.86], [1.976, 5.016, 17.625], [5.245, 1.253, 18.471], [7.911, 6.16, 18.145], [8.921, 3.589, 18.955], [1.946, 7.86, 22.813], [1.577, 9.336, 14.286], [1.948, 9.231, 21.339], [7.2, 6.566, 22.437], [3.693, 7.819, 20.854], [6.773, 3.809, 17.209], [0.199, 1.317, 22.435], [0.198, 10.344, 21.047], [0.193, 2.13, 18.796], [9.118, 9.963, 14.984], [2.009, 1.325, 18.618], [0.081, 6.022, 17.656], [0.195, 2.568, 20.851], [3.731, 3.89, 17.415], [3.162, 5.754, 15.989], [8.962, 4.838, 17.271], [7.036, 7.825, 18.646], [8.948, 0.17, 22.861], [3.692, 2.568, 20.852], [5.231, 5.17, 16.573], [0.2, 5.096, 21.048], [1.949, 0.169, 22.861], [1.942, 3.85, 19.278], [5.446, 2.611, 22.806], [5.198, 6.752, 17.978], [3.755, 8.123, 18.619], [1.951, 5.418, 22.862], [3.699, 1.317, 22.436], [8.946, 2.611, 22.807], [3.699, 5.095, 21.047], [5.446, 7.861, 22.809], [8.949, 3.982, 21.335], [5.46, 3.622, 19.345], [7.199, 1.318, 22.434], [3.698, 10.344, 21.047], [9.102, 0.92, 18.915], [2.274, 6.681, 18.59], [5.448, 9.232, 21.336], [3.687, 2.475, 18.811], [7.194, 2.571, 20.85], [7.387, 1.237, 17.02], [8.926, 10.24, 17.245], [8.95, 5.42, 22.861], [8.976, 8.742, 19.036], [7.2, 5.097, 21.045], [3.801, 9.37, 17.091], [5.758, 0.438, 12.538], [2.927, 0.833, 13.275], [6.784, 2.578, 15.502], [5.534, 4.446, 13.01], [7.176, 9.933, 13.233], [2.262, 2.054, 15.728], [7.884, 6.11, 13.147], [5.504, 10.463, 16.953], [3.252, 8.501, 13.976], [1.068, 9.964, 11.766], [0.101, 8.858, 16.932], [0.465, 3.475, 12.947], [8.229, 4.654, 15.378], [2.053, 10.327, 17.34], [5.132, 1.264, 15.415], [5.291, 9.426, 11.305]]}, "run_times": ["melt and quench of 2 cells with the learned potential PET-MAD, 64 runs (160 atoms): 2,253 to 5,041 s each on 4 vCPUs (AMD EPYC, Intel Xeon).", "r²SCAN relaxation, 128 runs (160 atoms): 98 to 742 s each on 16 vCPUs (AMD EPYC, Intel Xeon).", "HSE06 single point, 4 runs (160 atoms): 437 to 565 s each on 16 vCPUs (AMD EPYC)."]}